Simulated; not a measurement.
{"formula": "BaCuInS3", "space_group": "Cmcm", "property": "band gap", "method": {"name": "HSE06, without phonons or spin–orbit coupling, but for the values that name the coupling", "program": "dft", "known_error": "In our tests on 80 compounds of Cu or Ag, HSE06 missed the measured gap by 0.35 eV on average, and was usually too narrow."}, "structure": {"cell": {"a": 3.962, "b": 13.2, "c": 10.195}, "sites": [["Ba", "4c", 0, 0.2548, 0.25], ["Cu", "4c", 0, 0.5375, 0.25], ["In", "4a", 0, 0, 0], ["S", "4c", 0, 0.9388, 0.25], ["S", "8f", 0, 0.3712, 0.5538]], "relaxed_in": "r²SCAN", "starting_structure": "a calculated one from the Alexandria database"}, "values": {"band_gap_eV": 1.44, "gap_type": "direct", "valence_top_at": "Γ", "conduction_bottom_at": "Γ", "least_direct_gap_eV": 1.44, "band_gap_with_spin_orbit_eV": 1.44}, "ground_state": {"method": "r²SCAN", "program": "dft", "energy_above_hull_meV_per_atom": 46, "band_gap_eV": 0.69, "magnetic_order": "none"}, "notes_on_the_results": {"notes": ["Spin–orbit coupling doesn't change the gap in r²SCAN on this structure, and so is taken not to change HSE06's."]}, "run_times": {"this_property": ["HSE06 single point with band energies (12 atoms, 81 k-points, bands at 4 k-points): 37 s on 16 vCPUs (AMD EPYC).", "r²SCAN+SOC single point with band energies (12 atoms, 81 k-points, with a search for the band edges over many further k-points): 17 s on 16 vCPUs (AMD EPYC).", "Together these used 14 vCPU-minutes.", "Of these, the runs added for a study of the band edges with spin–orbit coupling (methods run: r²SCAN+SOC) used 4.5 vCPU-minutes.", "A calculation may also rest on runs that weren't added for it."]}}